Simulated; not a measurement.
{"formula": "VB2", "space_group": "P6/mmm", "property": "relaxed structure and ground state", "method": {"name": "PBE0", "program": "dft", "in_general": "The crystal is relaxed with density functional theory in a plane-wave PAW code, using PBE0, a hybrid functional with a quarter of exact exchange, with spin. DFT starts from a learned potential's guess (PET-MAD or PET-OMat) where that lies near the starting structure, and from the starting structure too where the guess goes far. A few collinear magnetic orders are tried wherever a moment survives, and the relaxation keeps the starting symmetry unless such an order lowers it. All this is at 0 K, for perfectly ordered crystals, without zero-point energy, spin–orbit coupling, a Hubbard U or long-range dispersion forces. Here r²SCAN relaxes each crystal first and searches its magnetic orders. PBE0 then relaxes it again on a coarser k-mesh, and its energy is corrected to the usual mesh by the change that r²SCAN shows between the two. In HSE06, where we tested it, that leaves an error of about 2 meV per atom in an insulator, and up to 20 in a metal. Where both functionals give a crystal no moments and a gap of over 0.15 eV, and r²SCAN shows that the coarser mesh displaces its structure, that is corrected in the same way."}, "notes": ["PBE0 began from r²SCAN's result, and ran on a coarser k-mesh. Its energy is corrected to the usual mesh by the change that r²SCAN shows between the two, which in a metal leaves it uncertain by 5 to 20 meV per atom."], "structure": {"cell": {"a": 2.975, "c": 2.976}, "sites": [["V", "1a", 0, 0, 0], ["B", "2d", "1/3", "2/3", 0.5]], "relaxed_in": "PBE0", "starting_structure": "a measured one from the Crystallography Open Database", "before_relaxation": {"space_group": "P6/mmm", "cell": {"a": 2.998, "c": 3.056}, "sites": [["V", "1a", 0, 0, 0], ["B", "2d", "1/3", "2/3", 0.5]]}}, "values": {"volume_Å3_per_atom": 7.6, "density_g_per_cm3": 5.28, "band_gap_eV": 0.0, "magnetic_order": "none"}, "measured": ["Measured at 295 K: a = 2.998 Å and c = 3.056 Å (Terlan et al., Acta Crystallographica B, 2015; COD 2107290). The relaxed volume is 4.1% smaller."], "notes_on_the_results": {"notes": ["Relaxed VB₂: space group P6/mmm, 3 atoms in the primitive cell, 7.60 Å³ per atom, 5.28 g/cm³", "Neighbours: V has 12 B at 2.27 Å and 8 V (6 at 2.97 and 2 at 2.98 Å). B has 3 B at 1.72 Å and 6 V at 2.27 Å.", "Formation energy: −0.815 eV per atom, from bcc V (space group Im-3m) and α-rhombohedral B (space group R-3m).", "Magnetism: no moments. No lower state with moments came from a search in r²SCAN, or from a start with high spins in PBE0.", "r²SCAN had relaxed the crystal to 7.75 Å³ per atom.", "Band gap (PBE0): none, so it is a metal."]}, "run_times": {"this_calculation": ["r²SCAN single point, 14 runs: from 1 s (3 atoms, 12×12×12 k-mesh, light settings) to 16 s (3 atoms, 22×22×22 k-mesh, spin-polarised) on 4 vCPUs, summing to 95 s.", "r²SCAN relaxation, 2 runs (3 atoms, 5 steps): 6 s (1,764 k-points) and 17 s (22×22×22 k-mesh) on 4 vCPUs (Intel Xeon).", "PBE0 single point, 3 runs (3 atoms, 1,210 k-points): from 32 s to 2.0 min (spin-polarised) on 16 vCPUs, summing to 3.8 min.", "PBE0 relaxation, 2 runs (3 atoms, 1,210 k-points, 4 steps): 68 s and 2.7 min (spin-polarised) on 16 vCPUs (AMD EPYC).", "Together these used 2.2 vCPU-hours."]}}